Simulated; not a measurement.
{"formula": "La2Co7", "space_group": "R-3m", "property": "magnetic moments under pressure", "method": {"name": "r²SCAN, from cells of slightly less and more volume with the shape and atoms relaxed, at 0 K", "program": "dft", "known_error": "In our tests of r²SCAN on three strongly magnetic metals, the net moment's fall with pressure was within 12% of the measured one in two of them, but three times too small in YFe₂, and in 29 crystals whose d ln m/d ln V was 1 or more, another meta-GGA found no magnetic order in half, and typically differed by a factor of two in the rest."}, "notes": ["The remaining notes are on the crystal's structure and ground state.", "r²SCAN puts the magnetic metals Cr, Fe and Co too low in energy beside many of their compounds, so one that has been made can seem unstable, most of all where that element is among its competing phases.", "r²SCAN can give a metal moments that are too large, or that the real one lacks, and can choose the wrong order."], "caution": "Some of these results are doubtful; see the notes after them.", "structure": {"cell": {"a": 5.161, "c": 36.141}, "sites": [["La", "6c", 0, 0, 0.3497], ["La", "6c", 0, 0, 0.4489], ["Co", "3a", 0, 0, 0], ["Co", "6c", 0, 0, 0.1169], ["Co", "6c", 0, 0, 0.2249], ["Co", "9d", 0.5, 0, 0.5], ["Co", "18h", 0.1568, 0.8432, 0.9397]], "relaxed_in": "r²SCAN", "starting_structure": "a calculated one from the Materials Project"}, "values": {"log_moment_slope_with_log_volume": 0.78, "hydrostatic_bulk_modulus_GPa": 110}, "ground_state": {"method": "r²SCAN", "program": "dft", "energy_above_hull_meV_per_atom": 91, "magnetic_order": "ferromagnetic"}, "notes_on_the_results": {"notes": ["With 2% less and more volume (steps of 0.02 in ln V), and the shape and atoms relaxed, in the same magnetic order, the pressure changes by +2.31 and −2.11 GPa, which is a bulk modulus of 110 GPa. Each 1% of volume changes a by 0.37% and c by 0.26%.", "The integral of the spin density's size, which is 1.62 μB per atom, changes by −1.57% when squeezed and by +1.55% when stretched, so d ln m/d ln V is 0.78. The net moment changes by −0.079 and +0.080 μB per formula unit.", "Its elastic constants didn't settle whether the structure is mechanically stable, and these results are for it with its symmetry kept."]}, "run_times": {"this_property": ["r²SCAN relaxation in a fixed cell, 2 runs (18 atoms, 392 k-points, spin-polarised): 6 s (3 steps) and 7 s (4 steps) on one H100 GPU.", "r²SCAN relaxation in a fixed cell, 3 runs (18 atoms, 392 k-points, spin-polarised): from 43 s (3 steps) to 1.7 min (2 steps) on 16 vCPUs, summing to 3.5 min.", "Together these used 56 vCPU-minutes and 12 s of an H100."]}}